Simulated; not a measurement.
{"formula": "SnP3O9", "space_group": "P312", "property": "infrared spectrum", "method": {"name": "r²SCAN, from the harmonic vibrations at Γ and the Born charges", "program": "dft", "known_error": "In our tests of r²SCAN on 200 measured infrared and Raman lines of 41 crystals, half of the frequencies were within 1.6% and nine in ten within 7%, soft ones worst, but no intensity was compared with a measurement."}, "notes": ["By symmetry, the optical modes are 12A1, seen in Raman spectra alone; 13A2, seen in infrared spectra alone; and 25E, seen in both Raman and infrared spectra.", "Only a few kinds of bond are examined in naming a mode's motion, so it may also stretch others.", "The lines are at their harmonic, transverse frequencies. Stability away from Γ wasn't calculated. Intensities are areas, averaged over directions and for a mole of the formula as it's written. A relative one has the largest as 100, and is null where symmetry forbids the line. Brackets give the direction of the field that is absorbed. Only the main shares of the kinetic energy are given.", "The values leave out spin–orbit coupling.", "The remaining notes are on the crystal's structure and ground state.", "The gap in r²SCAN is typically 20 to 30% too narrow, by our tests."], "caution": "Some of these results are doubtful; see the notes after them.", "structure": {"cell": {"a": 6.854, "c": 10.44}, "sites": [["Sn", "1a", 0, 0, 0], ["Sn", "1b", 0, 0, 0.5], ["P", "6l", 0.1238, 0.3957, 0.2786], ["O", "6l", 0.0542, 0.3056, 0.1485], ["O", "6l", 0.102, 0.4881, 0.6963], ["O", "6l", 0.2443, 0.0014, 0.39]], "relaxed_in": "r²SCAN", "starting_structure": "a calculated one from the Materials Project"}, "values": {"infrared_active_lines": 38, "strongest_line_cm-1": 1011, "its_intensity_km_per_mol": 2871, "total_intensity_km_per_mol": 10442, "highest_polar_longitudinal_frequency_cm-1": 1352, "lines": [{"frequency_cm-1": 6, "symmetry": "E (⊥ c)", "relative_intensity": 0, "raman_active": true, "kinetic_energy": "O 79%, P 19%", "motion": "turns P₃O₉ groups"}, {"frequency_cm-1": 60, "symmetry": "A2 (∥ c)", "relative_intensity": 0, "raman_active": false, "kinetic_energy": "O 84%", "motion": "bends P₃O₉ groups"}, {"frequency_cm-1": 74, "symmetry": "E (⊥ c)", "relative_intensity": 0, "raman_active": true, "kinetic_energy": "Sn 52%, O 44%"}, {"frequency_cm-1": 96, "symmetry": "E (⊥ c)", "relative_intensity": 4, "raman_active": true, "kinetic_energy": "O 64%, Sn 25%"}, {"frequency_cm-1": 104, "symmetry": "E (⊥ c)", "relative_intensity": 0, "raman_active": true, "kinetic_energy": "O 70%, P 20%"}, {"frequency_cm-1": 110, "symmetry": "A2 (∥ c)", "relative_intensity": 9, "raman_active": false, "kinetic_energy": "Sn 72%, O 22%"}, {"frequency_cm-1": 121, "symmetry": "E (⊥ c)", "relative_intensity": 0, "raman_active": true, "kinetic_energy": "O 86%", "motion": "bends P₃O₉ groups"}, {"frequency_cm-1": 121, "symmetry": "A2 (∥ c)", "relative_intensity": 0, "raman_active": false, "kinetic_energy": "O 66%, P 21%", "motion": "turns P₃O₉ groups"}, {"frequency_cm-1": 122, "symmetry": "A1", "relative_intensity": null, "raman_active": true, "kinetic_energy": "O 89%", "motion": "bends P₃O₉ groups"}, {"frequency_cm-1": 140, "symmetry": "E (⊥ c)", "relative_intensity": 0, "raman_active": true, "kinetic_energy": "O 77%, P 21%"}, {"frequency_cm-1": 150, "symmetry": "A1", "relative_intensity": null, "raman_active": true, "kinetic_energy": "O 63%, P 37%", "motion": "shifts P₃O₉ groups"}, {"frequency_cm-1": 186, "symmetry": "A1", "relative_intensity": null, "raman_active": true, "kinetic_energy": "O 78%, P 22%"}, {"frequency_cm-1": 202, "symmetry": "E (⊥ c)", "relative_intensity": 6, "raman_active": true, "kinetic_energy": "Sn 54%, O 34%"}, {"frequency_cm-1": 242, "symmetry": "A2 (∥ c)", "relative_intensity": 1, "raman_active": false, "kinetic_energy": "Sn 50%, O 47%"}, {"frequency_cm-1": 300, "symmetry": "E (⊥ c)", "relative_intensity": 0, "raman_active": true, "kinetic_energy": "O 83%, P 16%", "motion": "bends P₃O₉ groups"}, {"frequency_cm-1": 305, "symmetry": "A2 (∥ c)", "relative_intensity": 4, "raman_active": false, "kinetic_energy": "O 80%", "motion": "bends P₃O₉ groups"}, {"frequency_cm-1": 307, "symmetry": "E (⊥ c)", "relative_intensity": 6, "raman_active": true, "kinetic_energy": "O 83%, P 17%", "motion": "bends P₃O₉ groups"}, {"frequency_cm-1": 336, "symmetry": "A1", "relative_intensity": null, "raman_active": true, "kinetic_energy": "O 91%", "motion": "bends P₃O₉ groups"}, {"frequency_cm-1": 346, "symmetry": "E (⊥ c)", "relative_intensity": 0, "raman_active": true, "kinetic_energy": "O 86%", "motion": "bends P₃O₉ groups"}, {"frequency_cm-1": 355, "symmetry": "E (⊥ c)", "relative_intensity": 0, "raman_active": true, "kinetic_energy": "O 88%", "motion": "bends P₃O₉ groups"}, {"frequency_cm-1": 364, "symmetry": "A1", "relative_intensity": null, "raman_active": true, "kinetic_energy": "O 83%, P 17%", "motion": "bends P₃O₉ groups"}, {"frequency_cm-1": 365, "symmetry": "A2 (∥ c)", "relative_intensity": 0, "raman_active": false, "kinetic_energy": "O 72%, P 20%", "motion": "bends P₃O₉ groups"}, {"frequency_cm-1": 400, "symmetry": "E (⊥ c)", "relative_intensity": 0, "raman_active": true, "kinetic_energy": "O 97%", "motion": "bends P₃O₉ groups"}, {"frequency_cm-1": 413, "symmetry": "E (⊥ c)", "relative_intensity": 5, "raman_active": true, "kinetic_energy": "O 90%", "motion": "bends P₃O₉ groups"}, {"frequency_cm-1": 463, "symmetry": "E (⊥ c)", "relative_intensity": 2, "raman_active": true, "kinetic_energy": "O 67%, P 32%", "motion": "bends P₃O₉ groups"}, {"frequency_cm-1": 468, "symmetry": "E (⊥ c)", "relative_intensity": 17, "raman_active": true, "kinetic_energy": "O 69%, P 31%", "motion": "bends P₃O₉ groups"}, {"frequency_cm-1": 473, "symmetry": "A2 (∥ c)", "relative_intensity": 0, "raman_active": false, "kinetic_energy": "O 63%, P 37%", "motion": "bends P₃O₉ groups"}, {"frequency_cm-1": 476, "symmetry": "A1", "relative_intensity": null, "raman_active": true, "kinetic_energy": "O 63%, P 37%", "motion": "bends P₃O₉ groups"}, {"frequency_cm-1": 517, "symmetry": "E (⊥ c)", "relative_intensity": 4, "raman_active": true, "kinetic_energy": "O 66%, P 34%", "motion": "bends P₃O₉ groups"}, {"frequency_cm-1": 539, "symmetry": "E (⊥ c)", "relative_intensity": 0, "raman_active": true, "kinetic_energy": "O 59%, P 32%", "motion": "bends P₃O₉ groups"}, {"frequency_cm-1": 549, "symmetry": "A2 (∥ c)", "relative_intensity": 0, "raman_active": false, "kinetic_energy": "O 80%, P 18%", "motion": "bends P₃O₉ groups"}, {"frequency_cm-1": 558, "symmetry": "A1", "relative_intensity": null, "raman_active": true, "kinetic_energy": "O 84%, P 16%", "motion": "bends P₃O₉ groups"}, {"frequency_cm-1": 630, "symmetry": "A2 (∥ c)", "relative_intensity": 0, "raman_active": false, "kinetic_energy": "O 95%", "motion": "bends P₃O₉ groups"}, {"frequency_cm-1": 632, "symmetry": "A1", "relative_intensity": null, "raman_active": true, "kinetic_energy": "O 93%", "motion": "bends P₃O₉ groups"}, {"frequency_cm-1": 665, "symmetry": "A1", "relative_intensity": null, "raman_active": true, "kinetic_energy": "P 61%, O 39%", "motion": "stretches P–O symmetrically"}, {"frequency_cm-1": 669, "symmetry": "A2 (∥ c)", "relative_intensity": 0, "raman_active": false, "kinetic_energy": "P 61%, O 36%"}, {"frequency_cm-1": 766, "symmetry": "E (⊥ c)", "relative_intensity": 2, "raman_active": true, "kinetic_energy": "P 60%, O 40%", "motion": "stretches P–O"}, {"frequency_cm-1": 771, "symmetry": "E (⊥ c)", "relative_intensity": 27, "raman_active": true, "kinetic_energy": "P 60%, O 40%", "motion": "stretches P–O"}, {"frequency_cm-1": 909, "symmetry": "A2 (∥ c)", "relative_intensity": 0, "raman_active": false, "kinetic_energy": "O 88%", "motion": "stretches P–O antisymmetrically"}, {"frequency_cm-1": 909, "symmetry": "A1", "relative_intensity": null, "raman_active": true, "kinetic_energy": "O 88%", "motion": "stretches P–O antisymmetrically"}, {"frequency_cm-1": 994, "symmetry": "E (⊥ c)", "relative_intensity": 51, "raman_active": true, "kinetic_energy": "O 72%, P 28%", "motion": "stretches P–O"}, {"frequency_cm-1": 1011, "symmetry": "E (⊥ c)", "relative_intensity": 100, "raman_active": true, "kinetic_energy": "O 76%, P 24%", "motion": "stretches P–O"}, {"frequency_cm-1": 1081, "symmetry": "E (⊥ c)", "relative_intensity": 0, "raman_active": true, "kinetic_energy": "O 88%", "motion": "stretches P–O"}, {"frequency_cm-1": 1096, "symmetry": "E (⊥ c)", "relative_intensity": 12, "raman_active": true, "kinetic_energy": "O 86%", "motion": "stretches P–O"}, {"frequency_cm-1": 1146, "symmetry": "A2 (∥ c)", "relative_intensity": 26, "raman_active": false, "kinetic_energy": "O 69%, P 31%", "motion": "stretches P–O"}, {"frequency_cm-1": 1188, "symmetry": "A1", "relative_intensity": null, "raman_active": true, "kinetic_energy": "O 72%, P 28%", "motion": "stretches P–O symmetrically"}, {"frequency_cm-1": 1243, "symmetry": "E (⊥ c)", "relative_intensity": 3, "raman_active": true, "kinetic_energy": "O 57%, P 43%", "motion": "stretches P–O antisymmetrically"}, {"frequency_cm-1": 1248, "symmetry": "E (⊥ c)", "relative_intensity": 4, "raman_active": true, "kinetic_energy": "O 58%, P 42%", "motion": "stretches P–O antisymmetrically"}, {"frequency_cm-1": 1262, "symmetry": "A2 (∥ c)", "relative_intensity": 74, "raman_active": false, "kinetic_energy": "O 57%, P 43%", "motion": "stretches P–O"}, {"frequency_cm-1": 1356, "symmetry": "A1", "relative_intensity": null, "raman_active": true, "kinetic_energy": "O 56%, P 44%", "motion": "stretches P–O antisymmetrically"}]}, "ground_state": {"method": "r²SCAN", "program": "dft", "energy_above_hull_meV_per_atom": 34, "magnetic_order": "none"}, "notes_on_the_results": {"notes": ["The Born charges, as means over directions and each element's atoms, are 3.92 for Sn, 3.64 for P and −1.65 for O. A line's dipole needn't follow from the mean Born charges, since their principal values run from 2.84 to 5.13 for Sn, from 2.96 to 4.49 for P and from −3.32 to −0.76 for O.", "The lowest vibration at Γ, at 6 cm⁻¹, is too near zero to tell whether the crystal would distort.", "The stiffness against its softest strain is too small, or too uncertain, to tell whether the structure is mechanically stable.", "The remaining notes are on the crystal's structure and ground state.", "Learned potentials relaxed some other structures of this formula and put them higher, and DFT didn't calculate them, so one may still be lower."]}, "run_times": {"this_property": ["r²SCAN DFPT Γ-point phonons, permittivity and Born charges with their ground state (26 atoms, 24 k-points, further k-points of its own for the field's response): 52 s on 16 vCPUs (AMD EPYC)."]}}